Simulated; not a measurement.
{"formula": "Zr6TiIn", "space_group": "P4/mmm", "property": "plasma frequency and Fermi velocity", "method": {"name": "r²SCAN", "program": "The DFT code and BoltzTraP2 26.3.1", "known_error": "In our tests on 28 metals, its plasma frequencies missed the measured ones by 13% in the median and were mostly too high, most of all in the magnets Fe and FeSn, at 1.7 and 2.6 times the measured."}, "notes": ["BoltzTraP2 interpolated the bands from 13275 irreducible k-points. The sums over the Fermi surface are at 300 K, without spin–orbit coupling. The plasma frequency is Drude's, unscreened. All electrons are taken to have one mean free path λ, which isn't calculated. Correlations that make electrons heavier are left out.", "These are the figures of the magnetic order that is given, and can change much with that order."], "caution": "The crystal's structure or ground state is in some doubt; see the notes after the results.", "structure": {"cell": {"a": 4.436, "c": 9.039}, "sites": [["Zr", "1a", 0, 0, 0], ["Zr", "1b", 0, 0, 0.5], ["Zr", "4i", 0, 0.5, 0.2442], ["Ti", "1c", 0.5, 0.5, 0], ["In", "1d", 0.5, 0.5, 0.5]], "relaxed_in": "r²SCAN", "starting_structure": "a calculated one from the Alexandria database"}, "values": {"plasma_frequency_eV": 2.3, "rms_fermi_velocity_1e5_m_per_s": 1.97, "resistivity_times_mean_free_path_1e-16_ohm_m2": 19.9, "lowest_plasma_frequency_eV": 2.17, "highest_plasma_frequency_eV": 2.36, "resistivity_times_mean_free_path_along_best_axis_1e-16_ohm_m2": 18.6, "resistivity_times_mean_free_path_along_worst_axis_1e-16_ohm_m2": 23.1}, "ground_state": {"method": "r²SCAN", "program": "dft", "energy_above_hull_meV_per_atom": 49, "magnetic_order": "antiferromagnetic"}, "notes_on_the_results": {"notes": ["The plasma frequency is 2.36 eV in the ab plane and 2.17 along c, with a root mean square of 2.30. On their own k-mesh, these sums have 1.15 states per eV and atom at the Fermi level.", "The resistivity times λ is 18.6 × 10⁻¹⁶ Ω m² in the ab plane and 23.1 along c, with a harmonic mean of 19.9.", "The remaining notes are on the crystal's structure and ground state.", "DFT often gives a metal weak moments that the real one lacks, so this one's may not be real.", "In its magnetic order, a distortion strains the crystal by up to 0.4%, which is averaged out in the structure that is given."]}, "run_times": {"this_property": ["r²SCAN single point with band energies, 48 runs (16 atoms, 256 k-points, spin-polarised): from 54 s (bands at 52 k-points) to 2.2 min (bands at 539 k-points) on 16 vCPUs (AMD EPYC), summing to 84 min.", "BoltzTraP2, band interpolation and Boltzmann transport, 5 runs (16 atoms): from 4 s (26 bands, 52 irreducible k-points) to 31 s (30 bands, 1,800 irreducible k-points) on 4 vCPUs (AMD EPYC), summing to 54 s.", "BoltzTraP2, band interpolation and Boltzmann transport, 2 runs (16 atoms, 30 bands): 84 s (4,851 irreducible k-points) and 13 min (13,275 irreducible k-points) on 32 vCPUs.", "Together these used 30 vCPU-hours."]}}